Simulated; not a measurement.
{"formula": "K3Pr2PmO6", "space_group": "C2/m", "property": "orbital make-up of the electronic states", "method": {"name": "r²SCAN, with Löwdin's projections of the states", "program": "our DFT code", "known_error": "In our tests on 61 crystals, our DFT code and VASP agreed within 0.05 eV on a centre and 1 point on a share nine times in ten, but another choice of orbitals often changes a share by 10 to 60% of itself, and typically moves a centre by 0.1 eV, or by 0.3 for an early metal's d and 0.7 for a metal's p."}, "notes": ["Our DFT code projects the states on free atoms' orbitals, made orthogonal by Löwdin's method, and our own script averages over energy, so counts and shares are approximate.", "A shell's centre is the mean energy of the middle 80% of its filled states, over all its element's atoms, and its marks are the means around their 10% and 90% points. Its count includes its share of the bonds, so a formally empty shell has one too.", "What a shell has below the lowest energy that is counted, as in the 2s bands of N, O and F, is left out, so its count can be short.", "Energies are from the valence-band top, and states are counted down to −12 eV, or −17 for K 3p. A shell may have gaps between its marks, so its centre is a mean and needn't be a level. Weight in a distant band can pull a mark far out, and the centre too.", "The shares of the highest filled and the lowest empty state are means over any states that are degenerate with them. Those within 0.3 eV can differ, since a flatter band nearby can outweigh that state.", "The rest of the states lies in shells that aren't named, such as most elements' outer s, or in no orbital, as between the atoms. Most metals' empty p shells aren't projected on, so their neighbours' counts and shares take in part of that weight.", "The d shells of Pr and Pm are wide enough to take in part of the neighbours' states, so their weight in the filled states can be too high.", "The remaining notes are on the crystal's structure and ground state.", "Pr and Pm are calculated as trivalent, with their 4f electrons held in the core, so those moments and levels are left out. Their PAW files are pslibrary's, regenerated with an added f projector that was set by agreement with VASP.", "Pr's filled 4f level can really lie above the anions' bands, and narrow the gap greatly.", "The gap in r²SCAN is usually too narrow, unless a real 4f level lies inside it."], "structure": {"cell": {"a": 6.302, "b": 10.917, "c": 6.59, "beta": 108.58}, "sites": [["K", "2a", 0, 0, 0], ["K", "4g", 0, 0.3347, 0], ["Pr", "4h", 0, 0.1667, 0.5], ["Pm", "2d", 0, 0.5, 0.5], ["O", "4i", 0.2359, 0, 0.6935], ["O", "8j", 0.2289, 0.3357, 0.6939]], "relaxed_in": "r²SCAN", "starting_structure": "a calculated one from the Alexandria database"}, "values": {"filled_shells": {"K 3p": {"electrons_per_atom": 6.0, "centre_eV": -12.19, "lower_mark_eV": -12.4, "upper_mark_eV": -12.1}, "Pr 5d": {"electrons_per_atom": 1.3, "centre_eV": -1.41, "lower_mark_eV": -2.0, "upper_mark_eV": -0.6}, "Pm 5d": {"electrons_per_atom": 1.3, "centre_eV": -1.4, "lower_mark_eV": -1.9, "upper_mark_eV": -0.6}, "O 2p": {"electrons_per_atom": 5.0, "centre_eV": -0.87, "lower_mark_eV": -1.8, "upper_mark_eV": -0.1}}, "shares_within_0.3_eV_of_the_valence_band_top_percent": {"O 2p": 94, "Pr 5d": 1, "the rest": 5}, "shares_within_0.3_eV_of_the_conduction_band_bottom_percent": {"Pr 5d": 50, "Pm 5d": 19, "O 2p": 9, "the rest": 22}, "shares_of_the_highest_filled_state_percent": {"O 2p": 97, "the rest": 3}, "shares_of_the_lowest_empty_state_percent": {"Pr 5d": 49, "Pm 5d": 20, "O 2p": 8, "the rest": 23}}, "ground_state": {"method": "r²SCAN", "program": "our DFT code", "energy_above_hull_meV_per_atom": 1, "magnetic_order_without_4f_moments": "none"}, "notes_on_the_results": {"notes": ["The highest energy at which K 3p holds most of the states is −12.02 eV, and the next band begins 9.70 eV above that."]}, "run_times": {"this_property": ["Our DFT code, r²SCAN single point with density of states (12 atoms, 100 k-points, 1,089-point k-mesh for the density of states): 49 s on 16 vCPUs (Intel Xeon)."]}}